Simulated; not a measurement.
{"formula": "Al2CrS4", "space_group": "I-4", "property": "lattice thermal conductivity", "of": {"temperature_K": 300}, "method": {"name": "the phonons' Boltzmann equation with three-phonon, four-phonon and isotope scattering but none by spins, and wave-like tunnelling between branches, on forces from r²SCAN", "program": "The DFT code, phono3py 4.13 and FourPhonon 1.3, with our own scripts for the force constants", "known_error": "In our test of r²SCAN near 300 K on 44 crystals that are bonded in three dimensions, it lay typically 13% above single crystals' measured values and 50% above polycrystals', and one in ten was off by a factor of 2. None of those was a metal or a magnet, or held hydrogen."}, "notes": ["The crystal is taken as perfectly ordered, and any mixing of its elements on one kind of site, as in a solid solution, would usually lower the conductivity, and greatly if their masses differ widely.", "The conductivity is a mean over directions, for the perfect lattice as it is at 0 K, whether or not that survives to this temperature.", "The force constants were fitted to the forces in 100 randomly displaced supercells, with Born charges found by perturbation theory with PBEsol+U, on the crystal as relaxed in that, with a U of 2.8 eV on Cr.", "The strongest bonds set the cubic forces' share, which says little of a loosely held atom.", "The carriers' medians are weighted by the heat that each mode carries, and that of the free path needn't be the product of the other two. These medians follow whichever modes still carry the heat, so more scattering can raise them.", "Branches are counted from the lowest at each wavevector.", "The phonons' mesh has 1,694 wavevectors, and a listed mode's share of the heat is that of all its equivalent wavevectors together. The modes nearest Γ also stand for the longer waves that the mesh misses, so their shares, and those of the lowest frequencies, depend on the mesh.", "Tunnelling between branches is in the conductivity, and is left out of the shares of the heat and of the medians.", "The grains' walls are taken to scatter every phonon. The values by axis within one grain include tunnelling.", "An element's sites are numbered in the order in which the structure lists them.", "The heat capacity and the diffusivity too are the vibrations' alone.", "Wavevectors q are in the reciprocal axes of the conventional cell.", "The remaining notes are on the crystal's structure and ground state.", "r²SCAN can choose the wrong magnetic order, or give one to a crystal that really has none."], "caution": "The crystal's structure or ground state is in some doubt; see the notes after the results.", "values": {"conductivity_W_per_m_K": 6.6, "conductivity_by_axis_W_per_m_K": {"a": 6.7, "b": 6.7, "c": 6.5}, "isotopically_pure_conductivity_W_per_m_K": 6.7, "conductivity_in_100_nm_grains_W_per_m_K": 3.8, "conductivity_by_axis_within_one_100_nm_grain_W_per_m_K": {"a": 3.9, "b": 3.9, "c": 3.7}, "frequency_below_which_heat_is_carried_in_100_nm_grains_cm-1": {"50%": 68, "90%": 165}, "percent_of_heat_by_the_lowest_three_branches_in_100_nm_grains": 75, "lattice_thermal_diffusivity_mm2_per_s": 4.1, "isochoric_heat_capacity_MJ_per_m3_K": 1.62, "heat_carriers": {"median_free_path_nm": 62, "median_speed_km_per_s": 2.8, "median_lifetime_ps": 19, "percent_of_heat_capacity_that_carries_half_the_heat": 0.99}, "frequency_below_which_heat_is_carried_cm-1": {"50%": 51, "90%": 132}, "percent_of_heat_by_frequency_cm-1": {"0 to 20": 11, "20 to 40": 25, "40 to 60": 24, "60 to 80": 16, "80 to 100": 8, "100 to 120": 4, "120 to 140": 4, "140 to 160": 2, "160 to 180": 1, "over 180": 5}, "percent_of_heat_by_branch": {"1": 25, "2": 35, "3": 25, "4": 3, "5": 2, "6": 2, "7 to 21": 8}, "modes_that_carry_the_most_heat": [{"branch": 3, "at": "q = (1/11, 0, 0)", "equivalent_wavevectors": 4, "frequency_cm-1": 29, "speed_km_per_s": 5.3, "lifetime_ps": 71, "percent_of_heat": 3.7}, {"branch": 3, "at": "q = (1/11, 0, 1/7)", "equivalent_wavevectors": 8, "frequency_cm-1": 40, "speed_km_per_s": 5.3, "lifetime_ps": 38, "percent_of_heat": 3.3}, {"branch": 1, "at": "q = (1/11, 0, 1/7)", "equivalent_wavevectors": 8, "frequency_cm-1": 16, "speed_km_per_s": 2.3, "lifetime_ps": 200, "percent_of_heat": 3.1}, {"branch": 2, "at": "q = (1/11, 0, 0)", "equivalent_wavevectors": 4, "frequency_cm-1": 18, "speed_km_per_s": 3.4, "lifetime_ps": 140, "percent_of_heat": 3.0}, {"branch": 2, "at": "q = (1/11, 0, 1/7)", "equivalent_wavevectors": 8, "frequency_cm-1": 25, "speed_km_per_s": 3.5, "lifetime_ps": 57, "percent_of_heat": 2.1}, {"branch": 3, "at": "q = (0, 0, 1/7)", "equivalent_wavevectors": 2, "frequency_cm-1": 22, "speed_km_per_s": 4.3, "lifetime_ps": 130, "percent_of_heat": 2.0}, {"branch": 1, "at": "q = (1/11, 1/11, 1/7)", "equivalent_wavevectors": 8, "frequency_cm-1": 20, "speed_km_per_s": 2.8, "lifetime_ps": 87, "percent_of_heat": 1.8}, {"branch": 1, "at": "q = (1/11, 0, 0)", "equivalent_wavevectors": 4, "frequency_cm-1": 12, "speed_km_per_s": 2.7, "lifetime_ps": 130, "percent_of_heat": 1.8}], "heat_capacity_weighted_anharmonic_linewidth_percent_of_frequency": 1.3, "cubic_forces_at_classical_thermal_displacements_percent_of_harmonic": 18, "four_phonon_percent_of_heat_carrying_phonons_scattering": 8, "tunnelling_percent_of_conductivity": 2}, "structure": {"cell": {"a": 5.701, "c": 9.43}, "sites": [["Al", "2a", 0, 0, 0], ["Al", "2c", 0, 0.5, 0.25], ["Cr", "2b", 0, 0, 0.5], ["S", "8g", 0.2265, 0.2494, 0.1253]], "relaxed_in": "r²SCAN", "starting_structure": "a calculated one from the Alexandria database"}, "ground_state": {"method": "r²SCAN", "program": "dft", "energy_above_hull_meV_per_atom": 64, "magnetic_order": "antiferromagnetic"}, "notes_on_the_results": {"notes": ["The forces are those of the antiferromagnetic state that was calculated, at 0 K. Its spins then have less symmetry than the crystal, so the fit averages the force constants over their domains, and misses the harmonic forces by 1.0%. Heat that the spins carry is left out, and so is their scattering of phonons. That scattering would lower the lattice's part, above all where the spins are disordered. In our test at 300 K, MnF₂, MnO and MnTe, and NiO and Fe₂O₃ with a U, came out at 0.7 to 1.4 times their measured conductivities, but Cr₂O₃ at 3.4 times.", "The conductivity would be 9% higher without four-phonon scattering, and 1% lower in the relaxation-time approximation.", "Our own correction for the longest sound waves, which phono3py's mesh samples poorly, gives 12% of the conductivity.", "By the fitted force constants, the lowest optical mode at Γ is 111 cm⁻¹, moving the atoms mostly along c, with 62% of its kinetic energy on Cr, 20% on S and 18% on Al (17% on Al1); and the lowest mode of the waves that double the cell, at q = (1/2, 0, 1/2), is 47 cm⁻¹, with 50% of its kinetic energy on Cr, 36% on S and 15% on Al. A mode can be low because its atoms are heavy, so these shares needn't show which atom is held most loosely.", "A separate calculation of its harmonic spectrum, by frozen waves, found no imaginary mode at its own wavevectors.", "The remaining notes are on the crystal's structure and ground state.", "Another structure of this formula, one from the Materials Project in space group Imma, lies 31 meV per atom below the crystal.", "Without a U, the gap in r²SCAN of a compound with moments on an open d shell can be several times too narrow."]}, "run_times": {"this_property": ["Drawing of randomly displaced supercells: 2 s on 4 vCPUs (AMD EPYC).", "r²SCAN single point, 104 runs (spin-polarised): from 9 s (42 atoms, 2×2×2 k-mesh) to 68 s (70 atoms, 2×2×2 k-mesh) on 16 vCPUs, summing to 41 min.", "PBEsol+U single point, 4 runs (14 atoms, spin-polarised): from 5 s (24 k-points, light settings) to 15 s (32 k-points) on 4 vCPUs (AMD EPYC), summing to 33 s.", "PBEsol+U single point (14 atoms, 144 k-points, spin-polarised): 13 s on 16 vCPUs (AMD EPYC).", "PBEsol+U search for the lowest filling of the orbitals, 2 runs (14 atoms, 12 k-points, spin-polarised, light settings): 4 to 6 s each on 4 vCPUs (AMD EPYC).", "PBEsol+U relaxation (14 atoms, 32 k-points, spin-polarised, 6 steps): 13 s on 16 vCPUs (AMD EPYC).", "PBEsol+U single point with band energies, 3 runs (14 atoms, 144 k-points, spin-polarised): from 16 s (bands at 17 k-points) to 32 s (bands at 35 k-points) on 16 vCPUs, summing to 73 s.", "PBEsol+U DFPT permittivity and Born charges with their ground state (14 atoms, 90 k-points, further k-points of its own for the field's response, spin-polarised): 33 s on 16 vCPUs (AMD EPYC).", "phono3py and FourPhonon, phonon Boltzmann transport with three-phonon scattering and randomly sampled four-phonon processes, after a fit of force constants to given forces (7 atoms, 1,694 three-phonon q-points): 5.1 min on 16 vCPUs (Intel Xeon).", "Together these used 13 vCPU-hours."]}}